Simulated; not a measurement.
{"formula": "FeCuP", "space_group": "P4/nmm", "property": "altermagnetism and spin splitting", "method": {"name": "r²SCAN", "program": "dft", "known_error": "Its classing of a given order agreed with a second analysis for all 137 antiferromagnets in our tests, so it is as sure as the calculated order and structure."}, "notes": ["In the calculated order, spins are opposed in half of the Fe–Fe pairs at 2.55 Å and in all at 3.61 Å. The real crystal's pattern can be another.", "The remaining notes are on the crystal's structure and ground state.", "r²SCAN puts the magnetic metals Cr, Fe and Co too low in energy beside many of their compounds, so one that has been made can seem unstable, most of all where that element is among its competing phases.", "In square sheets of Fe in tetrahedra, r²SCAN gives moments that are too large, and often a gap. Real crystals with such sheets are mostly metals, with smaller moments or, as in FeSe and LiFeAs, no magnetic order.", "r²SCAN can give a metal moments that are too large, or that the real one lacks, and can choose the wrong order."], "caution": "The crystal's structure or ground state is in some doubt; see the notes after the results.", "values": {"is_altermagnet": false, "largest_spin_moment_within_a_sphere_μB": 1.33}, "structure": {"origin_choice": 2, "cell": {"a": 3.607, "c": 5.548}, "sites": [["Fe", "2a", 0.75, 0.25, 0], ["Cu", "2c", 0.25, 0.25, 0.3516], ["P", "2c", 0.25, 0.25, 0.7591]], "relaxed_in": "r²SCAN", "starting_structure": "a guess, made by putting other elements into a known structure and scaling its cell"}, "ground_state": {"method": "r²SCAN", "program": "dft", "energy_above_hull_meV_per_atom": 114, "magnetic_order": "antiferromagnetic"}, "notes_on_the_results": {"notes": ["It isn't an altermagnet, since a translation takes one spin's atoms to the other's, which makes the two spins' bands the same at every k-point. None of the orders that were searched is one.", "The remaining notes are on the crystal's structure and ground state.", "In its magnetic order, a distortion strains the crystal by up to 1.3%, which is averaged out in the structure that is given."]}}